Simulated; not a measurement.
{"formula": "Cu2InSe2S", "space_group": "Cc", "property": "band gap", "method": {"name": "HSE06, without phonons or spin–orbit coupling, but for the values that name the coupling", "program": "dft", "known_error": "In our tests HSE06 closed several narrow gaps, of up to 0.3 eV, and an optical one of 0.75 eV. A zero can also be false where the real crystal has a lower symmetry."}, "notes": ["The calculation keeps the crystal's symmetry, so it could miss a gap that needs orbitals or charges to order, or atoms to pair."], "structure": {"cell": {"a": 6.867, "b": 11.874, "c": 6.803, "beta": 109.13}, "sites": [["Cu", "4a", 0, 0.0886, 0], ["Cu", "4a", 0.0327, 0.246, 0.483], ["In", "4a", 0.0203, 0.4058, 0.0096], ["Se", "4a", 0.3757, 0.0958, 0.1038], ["Se", "4a", 0.4181, 0.4154, 0.1314], ["S", "4a", 0.3806, 0.2632, 0.6319]], "relaxed_in": "r²SCAN", "starting_structure": "a calculated one from the Open Quantum Materials Database"}, "values": {"band_gap_eV": 0.0, "band_gap_with_spin_orbit_eV": 0.0}, "ground_state": {"method": "r²SCAN", "program": "dft", "energy_above_hull_meV_per_atom": 4, "band_gap_eV": 0.0, "magnetic_order": "none"}, "notes_on_the_results": {"notes": ["When HSE06 is made self-consistent with spin–orbit coupling, there is still no gap."]}, "run_times": {"this_property": ["HSE06 single point with band energies (12 atoms, 4×4×4 k-mesh, bands at 4 k-points): 53 s on 16 vCPUs (AMD EPYC).", "HSE06 single point (12 atoms, 4×4×4 k-mesh): 32 s on 16 vCPUs (AMD EPYC).", "r²SCAN+SOC single point with band energies (12 atoms, 5×5×5 k-mesh, with a search for the band edges over many further k-points): 42 s on 16 vCPUs (AMD EPYC).", "HSE06+SOC single point with band energies (12 atoms, 4×4×4 k-mesh, bands at 1 k-point): 4.0 min on 32 vCPUs (AMD EPYC).", "Together these used 2.7 vCPU-hours."]}}